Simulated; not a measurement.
{"formula": "SrMg3Si2", "space_group": "C2/m", "property": "lattice thermal conductivity", "of": {"temperature_K": 300}, "method": {"name": "the phonons' Boltzmann equation with three-phonon, four-phonon and isotope scattering but none by electrons, and wave-like tunnelling between branches, on forces from r²SCAN", "program": "The DFT code, phono3py 4.13 and FourPhonon 1.3, with our own scripts for the force constants", "known_error": "In our test on six metals, against the lattice's part in published calculations that have the electrons' scattering, three came within 15% and three were about 2 to 4 times too high, and four carbides and nitrides that we checked for their high values were 4 to 9 times too high."}, "notes": ["The crystal is taken as perfectly ordered, and any mixing of its elements on one kind of site, as in a solid solution, would usually lower the conductivity, and greatly if their masses differ widely.", "The conductivity is a mean over directions, for the perfect lattice as it is at 0 K, whether or not that survives to this temperature.", "The force constants were fitted to the forces in 78 randomly displaced supercells, without the long-range forces of Born charges, which need a gap.", "In r²SCAN the crystal has no gap, or one of under 0.1 eV. Heat that electrons carry, which is most of a good metal's, is left out, and so is their scattering of phonons. In our test, InAs, InSb and black phosphorus, whose calculated gaps are under 0.1 eV, came within 13% of their measured conductivities. Cu, TiC and θ-TaN came within 15% of the lattice's part in published calculations that have that scattering, but W was 4 times as high. Al was about 2 to 3.5 times as high as published even without it. TiN, HfN, TaC and NbC, which were checked for their high values, were 4 to 9 times as high as published lattice parts.", "The strongest bonds set the cubic forces' share, which says little of a loosely held atom.", "The carriers' medians are weighted by the heat that each mode carries, and that of the free path needn't be the product of the other two. These medians follow whichever modes still carry the heat, so more scattering can raise them.", "Branches are counted from the lowest at each wavevector.", "The phonons' mesh has 390 wavevectors, and a listed mode's share of the heat is that of all its equivalent wavevectors together. The modes nearest Γ also stand for the longer waves that the mesh misses, so their shares, and those of the lowest frequencies, depend on the mesh.", "Tunnelling between branches is in the conductivity, and is left out of the shares of the heat and of the medians.", "An element's sites are numbered in the order in which the structure lists them.", "The heat capacity and the diffusivity too are the vibrations' alone.", "The supercells' electrons are smeared by 0.2 eV, which weakens any anomaly that comes from the Fermi surface.", "Wavevectors q are in the reciprocal axes of the conventional cell."], "values": {"conductivity_W_per_m_K": 2.2, "conductivity_by_axis_W_per_m_K": {"a": 2.2, "b": 2.5, "c": 2.0}, "principal_conductivities_W_per_m_K": [1.9, 2.2, 2.5], "isotopically_pure_conductivity_W_per_m_K": 2.2, "conductivity_in_100_nm_grains_W_per_m_K": 1.6, "conductivity_by_axis_within_one_100_nm_grain_W_per_m_K": {"a": 1.6, "b": 1.9, "c": 1.4}, "frequency_below_which_heat_is_carried_in_100_nm_grains_cm-1": {"50%": 58, "90%": 174}, "percent_of_heat_by_the_lowest_three_branches_in_100_nm_grains": 65, "lattice_thermal_diffusivity_mm2_per_s": 1.3, "isochoric_heat_capacity_MJ_per_m3_K": 1.67, "heat_carriers": {"median_free_path_nm": 33, "median_speed_km_per_s": 3.3, "median_lifetime_ps": 9.5, "percent_of_heat_capacity_that_carries_half_the_heat": 0.43}, "frequency_below_which_heat_is_carried_cm-1": {"50%": 50, "90%": 157}, "percent_of_heat_by_frequency_cm-1": {"0 to 40": 36, "40 to 60": 29, "60 to 80": 14, "80 to 100": 3, "100 to 120": 1, "120 to 140": 3, "140 to 160": 4, "160 to 180": 3, "180 to 200": 2, "over 200": 4}, "percent_of_heat_by_branch": {"1": 24, "2": 26, "3": 26, "4": 2, "5": 2, "6": 1, "7 to 54": 19}, "modes_that_carry_the_most_heat": [{"branch": 3, "at": "q = (0, 1/13, 0)", "equivalent_wavevectors": 2, "frequency_cm-1": 35, "speed_km_per_s": 5.7, "lifetime_ps": 30, "percent_of_heat": 4.4}, {"branch": 3, "at": "q = (0, 0, 1/5)", "equivalent_wavevectors": 2, "frequency_cm-1": 36, "speed_km_per_s": 5.4, "lifetime_ps": 22, "percent_of_heat": 3.2}, {"branch": 3, "at": "q = (1/3, 1/13, 0)", "equivalent_wavevectors": 4, "frequency_cm-1": 50, "speed_km_per_s": 5.3, "lifetime_ps": 12, "percent_of_heat": 2.9}, {"branch": 3, "at": "q = (1/3, 0, 0)", "equivalent_wavevectors": 2, "frequency_cm-1": 40, "speed_km_per_s": 5.9, "lifetime_ps": 17, "percent_of_heat": 2.9}, {"branch": 3, "at": "q = (0, 1/13, 1/5)", "equivalent_wavevectors": 4, "frequency_cm-1": 52, "speed_km_per_s": 5.5, "lifetime_ps": 12, "percent_of_heat": 2.9}, {"branch": 3, "at": "q = (1/3, 0, −1/5)", "equivalent_wavevectors": 2, "frequency_cm-1": 45, "speed_km_per_s": 5.2, "lifetime_ps": 19, "percent_of_heat": 2.5}, {"branch": 1, "at": "q = (1/3, 1/13, 0)", "equivalent_wavevectors": 4, "frequency_cm-1": 33, "speed_km_per_s": 3.7, "lifetime_ps": 21, "percent_of_heat": 2.4}, {"branch": 1, "at": "q = (0, 0, 1/5)", "equivalent_wavevectors": 2, "frequency_cm-1": 23, "speed_km_per_s": 3.5, "lifetime_ps": 37, "percent_of_heat": 2.3}], "heat_capacity_weighted_anharmonic_linewidth_percent_of_frequency": 2.0, "cubic_forces_at_classical_thermal_displacements_percent_of_harmonic": 20, "four_phonon_percent_of_heat_carrying_phonons_scattering": 5, "tunnelling_percent_of_conductivity": 12}, "structure": {"cell": {"a": 17.832, "b": 4.351, "c": 10.921, "beta": 104.17}, "sites": [["Sr", "2a", 0, 0, 0], ["Sr", "4i", 0.1545, 0, 0.7039], ["Mg", "2d", 0, 0.5, 0.5], ["Mg", "4i", 0.0432, 0, 0.3417], ["Mg", "4i", 0.2143, 0, 0.3933], ["Mg", "4i", 0.323, 0, 0.027], ["Mg", "4i", 0.3759, 0, 0.7879], ["Si", "4i", 0.1969, 0, 0.1359], ["Si", "4i", 0.3571, 0, 0.5346], ["Si", "4i", 0.4675, 0, 0.2117]], "relaxed_in": "r²SCAN", "starting_structure": "a calculated one from the Alexandria database"}, "ground_state": {"method": "r²SCAN", "program": "dft", "energy_above_hull_meV_per_atom": 52, "magnetic_order": "none"}, "notes_on_the_results": {"notes": ["The direction of the lowest principal value lies 19° from the normal to a and b.", "The conductivity would be 5% higher without four-phonon scattering, and unchanged in the relaxation-time approximation.", "Our own correction for the longest sound waves, which phono3py's mesh samples poorly, gives 16% of the conductivity.", "The grains' walls are taken to scatter every phonon. The conductivity in grains includes 0.27 W/(m K) of tunnelling, which was calculated again with the walls' scattering added to the modes' widths. The values by axis within one grain include tunnelling.", "Tunnelling isn't calculated again for the mean values without four-phonon scattering and with one isotope of each element, but is held at 0.27 W/(m K).", "By the fitted force constants, the lowest optical mode at Γ is 78 cm⁻¹, moving the atoms mostly along a, with 81% of its kinetic energy on Sr (64% on Sr1 and 17% on Sr2) and 12% on Mg; and the lowest mode of the waves that double the cell, at q = (0, 0, 1/2), is 50 cm⁻¹, moving the atoms mostly along a, with 49% of its kinetic energy on Sr (49% on Sr2), 33% on Mg (12% on Mg2 and 11% on Mg3) and 18% on Si (12% on Si2). A mode can be low because its atoms are heavy, so these shares needn't show which atom is held most loosely.", "A separate calculation of its harmonic spectrum, by frozen waves, found no imaginary mode at its own wavevectors."]}, "run_times": {"this_property": ["Drawing of randomly displaced supercells: 2 s on 4 vCPUs (AMD EPYC).", "r²SCAN single point, 82 runs: from 14 s (54 atoms, 18 k-points) to 2.0 min (90 atoms, 18 k-points) on 16 vCPUs, summing to 87 min.", "phono3py and FourPhonon, phonon Boltzmann transport with three-phonon scattering and randomly sampled four-phonon processes, after a fit of force constants to given forces (18 atoms, 390 three-phonon q-points): 5.3 min on 16 vCPUs (Intel Xeon).", "Together these used 24 vCPU-hours."]}}